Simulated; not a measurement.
{"formula": "La2MgIn2", "space_group": "P4/mbm", "property": "magnetic ground state among collinear orders", "method": {"name": "r²SCAN", "program": "dft", "known_error": "On metals with no moment on V to Ni or in an f shell in our tests, it told rightly whether a magnet has a net moment or is an antiferromagnet in 4 of 7, gave moments to 7 of 18 that have no magnetic order, and made weak magnets' moments several times too large. Its competing phases and elements may have used any of our builds. Put on one zero, their energies agreed within 0.13 meV per atom in nine of ten, but about one magnetic run in fifty ended in another state."}, "notes": ["The moments are spins alone, and a site's is that within a sphere whose radius is about 0.4 of its atom's shortest bond.", "The polarisation is averaged over about 0.1 eV."], "caution": "Some of these results are doubtful; see the notes after them.", "structure": {"cell": {"a": 7.907, "c": 4.941}, "sites": [["La", "4g", 0.165, 0.665, 0], ["Mg", "2b", 0, 0, 0.5], ["In", "4h", 0.3649, 0.8649, 0.5]], "relaxed_in": "r²SCAN", "starting_structure": "a calculated one from the Alexandria database"}, "values": {"magnetic_order": "ferromagnetic", "kind_of_order_is_decided_in_this_method": true, "net_moment_μB_per_formula_unit": 0.57, "magnetisation_T": 0.043, "site_moments_μB": {"La": 0.07, "Mg": 0.04}, "spin_polarisation_at_fermi_level_percent": 4, "list_of_orders": [{"order": "parallel spins", "energy_meV_per_magnetic_atom": 0}, {"order": "no moments", "energy_meV_per_magnetic_atom": 5.9}]}, "ground_state": {"method": "r²SCAN", "program": "dft", "energy_above_hull_meV_per_atom": 61}, "notes_on_the_results": {"notes": ["By their coarse meshes of k-points, the list's energies can be several meV off.", "DFT often gives a metal weak moments that the real one lacks, so this one's may not be real.", "This is the lowest state found from seven collinear starts. The list's distances and energies, per La, are from rougher runs with fewer k-points, on the structure relaxed from parallel spins. With the two compared states relaxed and with the full k-points, the best other state lies 6.9 meV per La higher. Most of the moment lies outside the spheres of the atoms that count as magnetic, so these energies aren't couplings between those atoms' spins."]}}